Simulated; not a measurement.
{"formula": "Mg2ZnGa3", "space_group": "Fmmm", "property": "electric field gradients and quadrupole couplings", "method": {"name": "r²SCAN", "program": "our DFT code", "known_error": "In our tests on 74 crystals, 83 quadrupole couplings of various elements lay typically 10% from the measured ones, and within 25% four times in five, though small ones can be far off."}, "notes": ["The gradients are for atoms at rest. Vzz is the tensor's principal value of largest size. A coupling is the size of eQVzz/h, for the isotope's tabulated quadrupole moment Q (Stone, IAEA, INDC(NDS)-0833, 2021). A site's number counts its element's sites in the structure's order."], "caution": "Some of these results are doubtful; see the notes after them.", "structure": {"cell": {"a": 6.643, "b": 8.604, "c": 15.047}, "sites": [["Mg", "8f", 0.25, 0.25, 0.25], ["Mg", "8g", 0.2481, 0, 0], ["Zn", "8i", 0, 0, 0.1667], ["Ga", "8i", 0, 0, 0.3313], ["Ga", "16m", 0, 0.2492, 0.0838]], "relaxed_in": "r²SCAN", "starting_structure": "a calculated one from the Alexandria database"}, "values": {"sites": {"Mg1": {"Vzz_1e21_V_per_m2": -0.18, "asymmetry": 0.32, "isotope": "25Mg", "quadrupole_coupling_size_MHz": 0.851, "highest_NQR_line_MHz": 0.25}, "Mg2": {"Vzz_1e21_V_per_m2": 0.17, "asymmetry": 0.16, "isotope": "25Mg", "quadrupole_coupling_size_MHz": 0.841, "highest_NQR_line_MHz": 0.251}, "Zn": {"Vzz_1e21_V_per_m2": 6.65, "asymmetry": 0.0, "isotope": "67Zn", "quadrupole_coupling_size_MHz": 19.6, "highest_NQR_line_MHz": 5.89}, "Ga1": {"Vzz_1e21_V_per_m2": 8.12, "asymmetry": 0.15, "Vzz_axis": "along a", "isotope": "69Ga", "quadrupole_coupling_size_MHz": 33.6, "highest_NQR_line_MHz": 16.8}, "Ga2": {"Vzz_1e21_V_per_m2": 8.45, "asymmetry": 0.23, "Vzz_axis": "along a", "isotope": "69Ga", "quadrupole_coupling_size_MHz": 34.9, "highest_NQR_line_MHz": 17.6}}}, "ground_state": {"method": "r²SCAN", "program": "our DFT code", "energy_above_hull_meV_per_atom": 57, "magnetic_order": "none"}, "repeats": [{"of": "a calculation of field gradients", "report": ["Electric field gradients at Ga, by VASP in r²SCAN, for the crystal at rest. Vzz is the tensor's principal value of largest size, in 10²¹ V/m², and η its asymmetry. C_Q is the size of eQVzz/h, for ⁶⁹Ga, which has spin 3/2 and Q = +171 mb. Every atom is held where it was in our DFT code's calculation of the field gradients.", "Ga1: Vzz = +7.87 along a and η = 0.14, so ⁶⁹Ga has C_Q = 32.6 MHz and its NQR line at 16.3 MHz.", "Ga2: Vzz = +8.20 along a and η = 0.21, so ⁶⁹Ga has C_Q = 33.9 MHz and its NQR line at 17.1 MHz.", "Of these sites Ga2 counts, since its gradient is the largest.", "Vzz at other sites: Mg1 −0.19, Mg2 +0.19, Zn +6.54.", "In our tests in r²SCAN, gradients of over 10²¹ V/m² differed between the two codes by 2.5% in the median, and by 14% or more at one site in ten.", "The number of sites follows from the structure, which the repeat holds, so it isn't checked."]}], "notes_on_the_results": {"notes": ["By Löwdin's projections, Ga1's p orbital along the axis of Vzz holds 0.99 electrons, and the two across it 1.01 each on average; Ga2's p orbital along the axis of Vzz holds 0.81 electrons, and the two across it 1.02 each on average. These counts move charge from anions to cations, so they compare only between sites with like neighbours, and to about 0.03 electron. In our tests such counts followed large changes of a gradient, but not always those of about 10%.", "At Mg1, Mg2 and Zn, a coarser mesh of k-points may change the gradient by up to a quarter, or by 0.04 × 10²¹ V/m² where it is small.", "The remaining notes are on the crystal's structure and ground state.", "Another structure of this formula, one built by analogy with a form of Ca₂ZnGa₃, in space group Cm, lies 15 meV per atom below the crystal."]}, "run_times": {"this_property": ["Our DFT code, r²SCAN single point with electric field gradients, 2 runs (12 atoms): 14 s (504 k-points) and 18 s (1,024 k-points) on 16 vCPUs (AMD EPYC).", "Our DFT code, r²SCAN single point (12 atoms, 504 k-points): 15 s on 16 vCPUs (AMD EPYC).", "Together these used 13 vCPU-minutes."]}}